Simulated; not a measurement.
{"formula": "Rh6Ga5Si", "space_group": "Immm", "property": "optical response and colour of a metal", "method": {"name": "r²SCAN", "program": "dft", "known_error": "In our tests on 21 metals, its reflectance near 633 nm missed the measured one by 4 percentage points in the median, but by 19 to 28 in copper, TiN and AuAl₂, and in an earlier test by 38 in VN."}, "notes": ["The spectrum is that of independent particles, without local fields or spin–orbit coupling. The free electrons' damping isn't calculated, but taken as 0.1 eV. The transitions between bands are smeared by 0.1 eV, and their lifetimes, which would smooth peaks and dips, are left out.", "A reflectance is a flat surface's at normal incidence, and the colour is that of its mirror reflection in daylight. They and ε are means over polarisations. The film is free-standing and has that mean ε, and the sunlight is AM1.5G. The sphere is far smaller than the wavelength, and a value for a range is a mean over photon energy.", "The lowest plasmon is taken as the first energy at which ε₁ rises through zero with an ε₂ under 2, or under 5 if that zero is sharp. The strongest peak of energy loss can lie far higher. Over 8 eV ε₁ often grazes zero, so the plasmon can be many eV wide, and another zero could have counted. Its energy hasn't been tested against measurement."], "values": {"unscreened_plasma_energy_of_free_electrons_eV": 5.62, "least_unscreened_plasma_energy_over_polarisations_eV": 4.75, "polarisation_of_plasmon_and_onset": "along b", "lowest_plasmon_eV": 19.83, "interband_onset_eV": null, "reflectance_percent": {"450 nm": 47, "550 nm": 47, "633 nm": 46, "650 nm": 47}, "permittivity_at_633_nm": {"ε1": 3.8, "ε2": 14}, "interband_ε2": {"0.5 eV": 27, "0.75 eV": 17, "1 eV": 15, "1.25 eV": 16, "1.5 eV": 14, "2 eV": 14, "3 eV": 13, "5 eV": 5.5}, "colour_CIELAB": {"L*": 74, "a*": 0, "b*": 0, "C*": 0}, "sunlight_absorbed_by_an_opaque_piece_percent": 44, "daylight_through_a_10_nm_film_percent": 29, "width_of_hyperbolic_range_eV": 0.0, "absorption_of_a_small_sphere_in_water_um2_per_um3": {"400 to 700 nm": 16, "700 to 1350 nm": 6.7}, "mean_interband_ε2_from_800_to_2500_nm": 17}, "structure": {"cell": {"a": 4.113, "b": 6.359, "c": 12.325}, "sites": [["Rh", "4g", 0, 0.2673, 0], ["Rh", "8l", 0, 0.2414, 0.3368], ["Ga", "2b", 0, 0.5, 0.5], ["Ga", "4i", 0, 0, 0.1626], ["Ga", "4j", 0.5, 0, 0.3274], ["Si", "2c", 0.5, 0.5, 0]], "relaxed_in": "r²SCAN", "starting_structure": "a calculated one from the Alexandria database"}, "ground_state": {"method": "r²SCAN", "program": "dft", "energy_above_hull_meV_per_atom": 42, "magnetic_order": "none"}, "notes_on_the_results": {"notes": ["The free electrons' plasma energy is 5.62 eV (4.8 along a, 7.0 along b and 4.7 along c). The plasmon is given for light polarised along b, where the crystal conducts best. That polarisation's ε₁ first rises through zero at 2.45 eV, but with an ε₂ of 12 that is too damped to count as a plasmon. The lowest zero that is sharp, or has little loss, is the plasmon at 19.83 eV.", "Up to 8 eV, the mean ε₂ of the transitions between bands has local peaks of 15 at 2.4 eV and 12 at 7.2 eV. For light polarised along b, the ε₂ of the transitions between bands is already over 1 at 0.3 eV, the lowest energy that is looked at, so no onset is given. A clear window, in which it stays under 1 just above the plasmon, is looked for only where the plasmon lies under 5 eV.", "At 633 nm, by axis, ε is 7.4 + 15i along a, −3.5 + 10i along b and 7.5 + 15i along c. Depending on the polarisation, it reflects 44% along a, 51% along b and 44% along c, a contrast of 7 points.", "Between 0.5 and 5 eV, a small sphere of it in water absorbs with its most prominent peak at 4.72 eV, where its cross-section for each volume is 49 μm² per μm³ and ε is 0.79 + 7.7i for the polarisation that absorbs most. The sphere's plasmon needs ε₁ near −3.5 and a small ε₂.", "From 1.06 eV to 2.44 eV, ε₁ is negative for one polarisation and positive for another, and that is the widest of several such stretches. But to count as hyperbolic it has to be larger in size than ε₂ in both, and no such range is 0.05 eV wide. Within that stretch it comes nearest at 1.90 eV, where ε is 7.1 + 15i along a, −4.8 + 9.8i along b and 7.1 + 15i along c."]}, "run_times": {"this_property": ["r²SCAN single point with independent-particle optics (12 atoms, 432 k-points, 169 bands, k·p interpolation between the k-points): 3.5 min on 4 vCPUs (AMD EPYC)."]}}